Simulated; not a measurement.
{"formula": "AgCu2CoF8", "space_group": "C2", "property": "relaxed structure and formation energy", "method": {"name": "r²SCAN+U+rVV10 (U = 3 eV on Cu and 2.3 eV on Co)", "program": "dft", "known_error": "On oxides, oxysalts and halides of mono- and divalent Cu in our tests, each left out of the fit of its elements' energies, it missed measured formation enthalpies by 0.02 eV per atom on average. Its competing phases and elements may have used any of our builds. Put on one zero, their energies agreed within 0.13 meV per atom in nine of ten, but about one magnetic run in fifty ended in another state."}, "notes": ["DFT took every step of the relaxation. No distortion of lower symmetry was looked for, except any that an order of spins or orbitals brings, so the crystal may be unstable against one.", "The hull is built from a list of measured and predicted phases of these elements, in the same method. Most of those were relaxed by a learned potential and then loosely by DFT, which in a few left the potential's cell as it was.", "The energies of the metals with a U, and of O₂, F₂ and Cl₂, each have a shift that is fitted to measured formation enthalpies.", "In our tests on fluorides of Cr and Co, the method favoured the metal's higher valence by about 0.2 eV per metal atom, which bears on the energy above the hull.", "A label such as Cu1 counts that element's sites, in the structure's order.", "The formation energy is relative to fcc Ag, Cu's fitted energy, Co's fitted energy and F₂'s fitted energy.", "Our list of phases has no other structure of this formula, so none was compared.", "r²SCAN+U+rVV10 can choose the wrong magnetic order, or give one to a crystal that really has none.", "Where Cu is beyond divalent, the gap and the moments can be false: r²SCAN with a U gave both to LaCuO₃, whose films are paramagnetic metals (Wang et al., arXiv:2504.07369, 2025).", "With a U, an order of the d orbitals can distort a crystal far more than it really does."], "caution": "Some of these results are doubtful; see the notes after them.", "values": {"formation_energy_eV_per_atom": -1.78, "energy_above_hull_meV_per_atom": 81, "band_gap_eV": 0.27, "gap_is_direct": false, "least_direct_gap_eV": 0.73, "density_g_per_cm3": 5.2, "volume_Å3_per_atom": 11.88, "magnetic_order": "ferrimagnetic", "kind_of_order_is_decided_in_this_method": true, "net_moment_μB_per_formula_unit": 0.0, "dimensions_of_bonding": 3, "is_polar": true, "nearest_neighbours_Å": {"Cu–F": 1.87, "Co–F": 2.01, "Ag–F": 2.05}, "neighbours": {"Ag": "6 F (2 at 2.05, 2 at 2.28 and 2 at 2.35 Å) [AgF₆ octahedron, uneven bonds, angles 80 to 107°]", "Cu1": "6 F (2 at 1.87, 2 at 2.07 and 2 at 2.14 Å) [CuF₆ octahedron, uneven bonds, angles 85 to 106°]", "Cu2": "6 F (2 at 1.88, 2 at 2.08 and 2 at 2.25 Å) [CuF₆ octahedron, uneven bonds, angles 81 to 107°]", "Co": "6 F (2 at 2.01, 2 at 2.02 and 2 at 2.09 Å) [CoF₆ octahedron, angles 80 to 107°]", "F1": "1 Ag at 2.05 Å and 2 Cu at 2.07 and 2.25 Å", "F2 and F3": "1 Cu at 1.87 to 1.88 Å, 1 Co at 2.02 to 2.09 Å and 1 Ag at 2.28 to 2.35 Å", "F4": "1 Co at 2.01 Å and 2 Cu at 2.08 and 2.14 Å"}, "shortest_distances_of_other_pairs_Å": {"Cu–Co": 3.02, "Ag–Cu": 3.17, "Cu–Cu": 3.65, "Ag–Co": 3.76}, "lowest_mixture_of_other_formulas": [{"formula": "CuF2", "space_group": "P2_1/c", "share_of_atoms": 0.5, "formation_energy_eV_per_atom": -1.88, "structure_is_from": "the Materials Project"}, {"formula": "AgCoF4", "space_group": "P2_1/c", "share_of_atoms": 0.5, "formation_energy_eV_per_atom": -1.842, "structure_is_by_analogy": true}], "energy_above_that_mixture_meV_per_atom": 81}, "structure": {"cell": {"a": 6.953, "b": 11.223, "c": 4.999, "beta": 133.05}, "sites": [["Ag", "2a", 0, 0, 0], ["Cu", "2a", 0, 0.4014, 0], ["Cu", "2b", 0, 0.668, 0.5], ["Co", "2b", 0, 0.2508, 0.5], ["F", "4c", 0.1815, 0.5295, 0.9401], ["F", "4c", 0.2172, 0.1436, 0.4693], ["F", "4c", 0.221, 0.379, 0.5044], ["F", "4c", 0.2455, 0.7778, 0.9562]], "relaxed_in": "r²SCAN+U+rVV10 (U = 3 eV on Cu and 2.3 eV on Co)", "before_relaxation": {"source": "a calculated one from the Alexandria database", "space_group": "I-4", "cell": {"a": 5.274, "c": 11.095}, "sites": [["Ag", "2a", 0, 0, 0], ["Cu", "2b", 0, 0, 0.5], ["Cu", "2c", 0, 0.5, 0.25], ["Co", "2d", 0, 0.5, 0.75], ["F", "8g", 0.1659, 0.2898, 0.562], ["F", "8g", 0.2158, 0.7707, 0.1945]]}}, "notes_on_the_results": {"notes": ["The crystal's relaxation began in space group I-4 with 12 atoms in the primitive cell, and didn't keep that symmetry.", "Through its 6 F, Ag shares edges with 2 Cu, and corners with 4 Cu and 4 Co. Through its 6 F, Cu1 shares edges with 2 Co, and corners with 4 Ag and 4 Cu (Cu–F–Cu 120 to 129°). Through its 6 F, Cu2 shares edges with 2 Ag, and corners with 4 Cu (Cu–F–Cu 120 to 129°) and 4 Co. Through its 6 F, Co shares edges with 2 Cu, and corners with 4 Ag and 4 Cu.", "Started from a learned potential's guess instead, DFT ends with 22 of the 24 atoms over 0.15 Å from the places that are given, by up to 0.94 Å for F, in a cell that is strained by up to 8%, and with other spins. That is 727 meV higher for all 24 atoms together, or 30 meV per atom.", "Occupations of the d shells' natural orbitals, out of 1 for each spin, with U = 2.3 eV on Co and 3 eV on Cu: Cu1, majority 1.00 × 2, 0.99 × 3 and minority 1.00, 0.99 × 2, 0.98, 0.20; Cu2, majority 1.00 × 2, 0.99 × 3 and minority 1.00 × 3, 0.99, 0.19; Co, majority 1.00 × 3, 0.99 × 2 and minority 1.00 × 2, 0.09, 0.08, 0.03.", "The electrons with a U may settle in several states, and this is the lowest that a search found in this cell. The orbitals with a U have less symmetry than the starting structure, and the atoms were free to follow.", "The band gap runs from the top of the valence bands at the zone-boundary point k = (0, 0, 0.5) in the spin of the positive moments to the bottom of the conduction bands at the zone-boundary point k = (1, 0, −0.5) in the other. The least direct gap within one spin lies at the zone-boundary point k = (1, 0, −0.5). Here k is in the reciprocal axes of the conventional cell.", "The crystal has moments on Ag, which has no U, and in our tests on such compounds so narrow a gap in r²SCAN+U+rVV10 was typically a seventh of HSE06's."]}, "run_times": {"relaxation_and_ground_state": ["The learned potential PET-OMat, first guess at the structure, which DFT may not use (12 atoms): 12 s on 4 vCPUs (AMD EPYC).", "r²SCAN+U+rVV10 single point, 3 runs (12 atoms): from 40 s (128 k-points, light settings) to 78 s (75 k-points, spin-polarised) on 4 vCPUs (AMD EPYC), summing to 3.2 min.", "r²SCAN+U+rVV10 search for the lowest filling of the orbitals, 6 runs (spin-polarised, light settings): from 38 s (24 atoms, 8 k-points) to 7.7 min (12 atoms, 16 k-points) on 4 vCPUs (AMD EPYC), summing to 16 min.", "r²SCAN+U+rVV10 single point, 16 runs: from 16 s to 36 s (both of those: 12 atoms, 75 k-points, spin-polarised) on 4 vCPUs (AMD EPYC), summing to 6.5 min.", "r²SCAN+U+rVV10 single point, 64 runs (spin-polarised): from 11 s (12 atoms, 144 k-points, light settings) to 3.4 min (24 atoms, 64 k-points, light settings) on 16 vCPUs (AMD EPYC), summing to 42 min.", "r²SCAN+U+rVV10 relaxation, 15 runs (spin-polarised): from 12 s (12 atoms, 128 k-points, 2 steps) to 87 s (24 atoms, 64 k-points, 17 steps) on 16 vCPUs (AMD EPYC), summing to 8.8 min.", "r²SCAN+U+rVV10 single point with band energies, 3 runs (12 atoms, 288 k-points, spin-polarised): from 22 s (bands at 36 k-points) to 45 s (bands at 263 k-points) on 16 vCPUs (AMD EPYC), summing to 92 s.", "Together these used 16 vCPU-hours."]}}